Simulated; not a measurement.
{"formula": "HfSnSi2O7", "space_group": "C2", "property": "point defect", "of": {"defect": "interstitial H"}, "method": {"name": "r²SCAN supercell at one k-point, searched from several starting structures in PBEsol, corrected for its size, and set against HSE06's band edges", "program": "VASP 6.6.1, with our DFT code for the band edges and the permittivity, and pydefect 0.10.1 for the correction", "known_error": "Hydrogen's levels were 0.07 eV from measured ones on average in eight semiconductors, though in wide gaps it came out deep where a shallow state is also seen; formation energies were 0.5 eV off for Schottky and Frenkel pairs, nearly all in halides, and a like calculation of neutral oxygen vacancies was 0.8 eV off."}, "notes": ["Charges from +1 to −1 were calculated, in a supercell of 88 atoms whose images lie 10.6 Å apart. There, at one mean-value k-point, away from Γ, VASP relaxed twelve defect structures with PBEsol, and then, with r²SCAN, the best at each charge that the defect held. A relaxation stops, often at its first step in the second functional, once it is predicted to gain under 4 meV more in the first or 8 meV in the second, and that gain is counted. One that runs out of steps may have up to 50 meV left. The size correction (after Kumagai and Oba) uses a static permittivity of 11 to 68 by axis.", "Only its likeliest places were calculated, so a lower one may have been missed. Only the nearest neighbours are listed, so longer bonds may be left out. HSE06 often makes so wide a gap too narrow, by a few tenths of an eV or, in the widest, by over 2 eV, so levels may lie further from one edge or both than is given, and one just inside the true gap may be missed. The edges' error also passes into the formation energies of charged states, and of those with a shallow or localised carrier.", "The remaining notes are on the crystal's structure and ground state.", "The gap in r²SCAN is typically 20 to 30% too narrow, by our tests."], "structure": {"cell": {"a": 7.013, "b": 8.667, "c": 4.661, "beta": 100.49}, "sites": [["Hf", "2a", 0, 0, 0], ["Sn", "2a", 0, 0.3931, 0], ["Si", "4c", 0.2111, 0.6812, 0.428], ["O", "2b", 0, 0.6268, 0.5], ["O", "4c", 0.1373, 0.1926, 0.2632], ["O", "4c", 0.1808, 0.8404, 0.2381], ["O", "4c", 0.2081, 0.0447, 0.7575]], "relaxed_in": "r²SCAN", "starting_structure": "a calculated one from the Open Quantum Materials Database"}, "values": {"host_band_gap_eV": 4.16, "stable_charges": [1, -1], "transition_levels": [{"charges": "+1/-1", "above_valence_band_eV": 1.99, "below_conduction_band_eV": 2.18}], "formation_energy_with_fermi_level_at_valence_band_top_eV": {"+1": -0.46, "-1": 3.51}, "formation_energy_with_fermi_level_in_mid_gap_eV": 1.43, "growth_for_these_energies": {"favours_the_defect": "most", "chemical_potentials_from_elements_at_0_K_eV": {"H": -0.71}, "in_equilibrium_with": ["H₂ gas at 1000 K and 1 bar"]}}, "ground_state": {"method": "r²SCAN", "program": "our DFT code", "energy_above_hull_meV_per_atom": 97, "magnetic_order": "none"}, "notes_on_the_results": {"notes": ["Aligned by the mean electrostatic potential, HSE06's valence-band top lies 0.46 eV below r²SCAN's, and its conduction-band bottom 0.28 eV above r²SCAN's, whose gap is 3.42 eV with the supercell's settings. These values leave out spin–orbit coupling, which narrows the ground state's gap by 0.04 eV. Unless it is said below, a deep level stays put while those edges move, so its depth changes by that edge's shift.", "The level (+1/−1) takes more than one electron at once (negative U), and there the charge 0 lies 0.22 eV higher with its hole self-trapped (and its self-interaction taken out).", "At a charge of +1, it has 1 O at 0.99 Å. At a charge of −1, it has 2 Sn at 1.94 Å.", "The following capture's numbers are only for information, and aren't settled, since one of its two states is never stable. At a charge of 0 the defect can capture an electron from the conduction-band bottom, which frees 2.40 eV. The atoms then move, by 5.1 amu^½ Å in mass-weighted distance, and give 1.45 eV to phonons, so the emission peaks at 0.95 eV. Of that relaxation, 0.40 eV is the correction for the cell's size, mostly for the ions' polarisation beyond it. The motion and its forces are only those within the cell. By the forces that set off that motion, the phonons' mean energy is 74 meV, and so the Huang–Rhys factor is 20. That makes the band 0.77 eV wide at half its height in the cold, and 0.82 eV at 300 K. The two states' parabolas cross 0.15 eV up, which is the classical barrier to capture without light. Any error in HSE06's gap passes into these energies. This capture is at the level (0/−1), 1.76 eV above the valence-band top and 2.40 eV below the conduction-band bottom. That isn't among the levels above, since the state at a charge of 0 misses being stable by 0.22 eV where it comes nearest. In that state the hole traps itself. 50% of its orbital is on one Sn, with 10% on one H and 6% on one O nearby. The Sn's bond to H, of 1.94 Å, shortens by 0.19 Å, and its 3 bonds to O, of 2.20 to 2.55 Å, shorten by between 0.04 and 0.21 Å. The Sn moves 0.24 Å relative to those neighbours.", "With the Fermi level at the valence-band top, the formation energy is 1.75 eV at a charge of 0. By these runs that charge is never stable.", "H₂ is taken as no richer than at 1000 K and 1 bar, and all else is at 0 K. Steam and hydrogen's other gaseous compounds are counted only as solids at 0 K, so in a crystal that hydrogen reduces easily the true formation energy is higher. With the Fermi level less than 0.46 eV above the valence-band top, or less than 0.65 eV below the conduction-band bottom, its energy is below zero, so it would form until it had pushed the Fermi level back."]}, "run_times": {"this_property": ["Our DFT code, r²SCAN single point (11 atoms, 75 k-points): 14 s on 4 vCPUs (Intel Xeon).", "Our DFT code, HSE06 single point (11 atoms, 36 k-points): 23 s on 16 vCPUs (AMD EPYC).", "Our DFT code, r²SCAN single point with band energies (11 atoms, 196 k-points, bands at 4 k-points): 20 s on 4 vCPUs (Intel Xeon).", "Our DFT code, r²SCAN DFPT Γ-point phonons, permittivity and Born charges with their ground state (11 atoms, 75 k-points, further k-points of its own for the field's response): 23 s on 16 vCPUs (AMD EPYC).", "pydefect, finite-size charge corrections, 19 runs: 2 to 5 s each on 4 vCPUs (AMD EPYC), summing to 52 s.", "Its runs, timed or not, include those on the perfect crystal, and any on an element, but not those behind its hull of competing phases."]}}